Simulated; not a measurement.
{"formula": "CuNiS4", "space_group": "C2/c", "property": "magnetocrystalline anisotropy and orbital moments", "method": {"name": "r²SCAN with spin–orbit coupling, in the projected form, by second variation, summed by tetrahedra, without the spins' canting", "program": "dft", "known_error": "On 20 ferromagnetic metals in our tests, given their measured structures and orders, it had the measured easy direction for 16 and the anisotropy constant within a factor of two for 10, but another order can reverse its sign. r²SCAN has no unique form for spins that can tilt. On 60 random magnets with small cells, in the DFT code but with smearing, older PAW data and coarser k-meshes, the spin–orbit part in its multicollinear form, which we trust less, differed from the projected form's by a median of 21%, and had the other sign for 6."}, "notes": ["These values belong to the calculated collinear order, which may well not be the real one, and another order would have others.", "The anisotropy is for 0 K, and includes the dipolar energy. We haven't tested the orbital moments against measurements.", "An element's sites are numbered as they come in the structure."], "caution": "The crystal's structure or ground state is in some doubt; see the notes after the results.", "values": {"anisotropy_constant_MJ_per_m3": 0.05, "anisotropy_energy_meV_per_magnetic_atom": 0.017, "easy_axis": "b", "hard_axis": "[1 0 0.55]", "direction_is_clear_of_the_k_point_error": true, "spin_magnetisation_T": 0.09, "orbital_moments_μB": {"spins along b": {"Cu": 0.019, "Ni": 0.014}, "spins along [0.09 0 1]": {"Cu": 0.006, "Ni": 0.015}}}, "structure": {"cell": {"a": 12.149, "b": 7.216, "c": 5.404, "beta": 115.4}, "sites": [["Cu", "4e", 0, 0.267, 0.25], ["Ni", "4c", 0.25, 0.25, 0], ["S", "8f", 0.0684, 0.1799, 0.9465], ["S", "8f", 0.1956, 0.328, 0.5679]], "relaxed_in": "r²SCAN+rVV10", "starting_structure": "a calculated one from the Alexandria database"}, "ground_state": {"method": "r²SCAN+rVV10", "program": "dft", "energy_above_hull_meV_per_atom": 151, "magnetic_order": "ferromagnetic", "kind_of_order_is_decided_in_this_method": false}, "notes_on_the_results": {"notes": ["Spin–orbit coupling is added to the collinear state by second variation. In r²SCAN the spin moments within atomic spheres are Cu 0.18, Ni 0.26, S1 0.05, S2 0.07 μB. The magnetic atoms are taken to be those of Cu and Ni.", "The easiest direction is b. Spins along [0.09 0 1] cost 0.0168 meV per magnetic atom more, and along [1 0 0.55], the hardest, 0.0489. The barrier between the first two is K = 0.050 MJ/m³, to within about 0.010 from the k-points and how they are summed.", "In meV per magnetic atom, the energy along [0.09 0 1] less that along b is made of +0.0104 from spin–orbit coupling in second variation with smearing, +0.0068 from removing the smearing and −0.0004 from the dipolar fields between the atoms (without a sample's shape). Half the change in each element's spin–orbit energy is Cu +0.0013, Ni +0.0058, S +0.0030. That splits what two elements cause together equally between them, and would add up to the first part if second order were exact. The shares leave out what removing the smearing adds, so they are at best a rough guide to which element causes the anisotropy.", "Orbital moments are means over a site's atoms, projected on orthogonalised (Löwdin) atomic orbitals, in second variation, and positive where parallel to the atom's spin.", "The anisotropy field 2|K|/M would be 1.40 T and the hardness 2.78, but no field, magnetic hardness or energy product is given as a value where μ₀M is under 0.2 T.", "The dipolar part is summed over the spin density of the run without spin–orbit coupling. It leaves out each atom's field on itself, taking an atom to be all the points that lie nearest to it. With touching spheres as the atoms, it would be −0.0003 meV per magnetic atom, in place of −0.0004.", "In its projected form, r²SCAN sees the spin density only along the direction that is being tested, so a tilt of the spins away from that direction has no exchange field. Symmetry lets the spins cant when they lie along some of these directions. The projected form leaves out the energy of that canting, which can exceed the whole anisotropy, and reverse its sign.", "The finest k-mesh has 1,512 points. The directions' energies are summed on it by tetrahedra, which have no smearing but converge more slowly with the k-mesh. The density, the spin and orbital moments and the elements' shares have a Gaussian smearing of 0.1 eV. The PAW data and the cutoff, of 528 eV, are the defaults of the DFT code.", "The remaining notes are on the crystal's structure and ground state.", "The crystal's relaxation moved far from the starting structure.", "The magnetic order is undecided, since the lowest states are too close to rank with confidence. DFT often gives a metal weak moments that the real one lacks, so this one's may not be real."]}, "run_times": {"this_property": ["r²SCAN single point (12 atoms, 189 k-points, spin-polarised): 79 s on 4 vCPUs (Intel Xeon).", "NumPy and SciPy, dipolar sum over the spin density: 14 s on 4 vCPUs (Intel Xeon).", "r²SCAN single point with force-theorem magnetic anisotropy, continued from the converged state (12 atoms, 189 k-points, 1,512-point k-mesh for the non-self-consistent bands, spin-polarised): 9.8 min on 4 vCPUs (Intel Xeon).", "Together these used 45 vCPU-minutes."]}}